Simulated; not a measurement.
{"film": "amorphous In–Ti oxide (In:Ti = 5:1)", "defect": "an oxygen vacancy", "series": "Oxygen vacancies in amorphous In–Ti oxide (In:Ti = 5:1), from site to site", "method": "Plane-wave PAW DFT in our DFT code, at the one k-point (¼, ¼, ¼) and at the film's own fixed lattice. r²SCAN found the structures, with the middle of a smooth cutoff at 330 eV in the searches and then at 540 eV. HSE06, DD-PBE0 and HISS are single points at those structures, at 510 eV. DD-PBE0 has 1/ε∞ = 0.24 of exact exchange, by the film's calculated ε∞, and HISS is a double range-separated hybrid. An even number of electrons was relaxed without spin, and then tested for a lower magnetic state in r²SCAN, but in the hybrids' single points only at saddles with a narrow gap, and where Ti has about a fifth or more of r²SCAN's highest filled level. \"HSE06, relaxed\" is no single point, but has each structure converged again in HSE06. At each charge DFT relaxed starting structures about the site, and for a full shell that stayed there a learned potential proposed more. The lowest form at the site was taken, which needn't be the lowest in the cell. Where hops were searched, it then settled, step by step, into any lower minimum that it reaches with its electrons kept, either over less than 0.2 eV or, if that minimum is no hop away, by a way no higher than its lowest hop. Values are for the settled form unless they say otherwise. No search was made for single electrons on one or two Ti ions, which r²SCAN may not hold. A vacancy lies at that O site of the perfect film which is left over when all O are matched to those by the least movement, so it can move while trapped electrons stay on some of the same metals. An ionised one often settles at another site, and its main level then includes that move. Annealing, which wasn't done, would let an ionised one find lower sites and the glass close up further about it, and so raise its levels. Where no other start held two electrons, some moved metals or an O by 1 to 3 Å to make room for them, and how fast such a form arises is unknown. A formation energy has the Fermi level at the conduction edge, counts O from ½O₂ and H from ½H₂ at rest, and has Kumagai and Oba's correction for a charge's images. A level (q/q′) is the Fermi level at which those charges tie. Levels are counted from the same method's conduction edge in the perfect cell, with its atoms at rest, so a negative one is in the gap and a positive one in the band. That edge is at Γ, from a 2×2×2 mesh. Electrons that spread over more than a quarter of the atoms are the band's, and give no value. Atoms' shares and charges, lengths and harmonic wavenumbers are r²SCAN's. A free energy adds the ideal gas and three modes for each atom that comes or goes, and no other change in the film's vibrations or edges. To see whether the glass itself had relaxed, each full shell's form was undone, with any missing O put back in the best of up to 25 holes. A form one hop away wasn't, and may include such a gain. It's the end of one of the lowest few hops, and others may end lower. A metal counts as bonded to O and to H within 2.65 and 2.45 Å for In and 2.55 and 2.3 Å for Ti. A bond to O is broken or made if it passes that by 0.15 Å on both sides. Coordinates are in Å from the O, the vacant site, the H or the middle of two H.", "film's_making": "The film is modelled by 6 cubic and periodic cells of 155 atoms, with no surface and no hydrogen of their own. They're fully oxidised (In at +3, Ti at +4), so no cation dopes them, and they have no carriers. A learned potential cooled each from a melt, at 30 K/ps from 1,900 to 700 K, at no pressure. Its cations began mixed at random, and cells so small can't show whether they would separate. 1 more of this film's cells was dropped for beginning to crystallise. r²SCAN relaxed the cells to zero pressure, though a cube keeps a shear stress, mostly of 1 to 2 GPa, and aged them: it put a vacancy (neutral, and +2) or a proton at each O, or a hydride beside each metal atom, relaxed, undid that and relaxed again, and kept forms that were over 0.04 eV lower with no O–O or metal–metal bond. A wider search can still find lower ones. A sputtered or ALD film isn't made so, and its structure may differ.", "known_errors": "A random sample of defects was repeated, across some tens of amorphous oxides of In or Sn with various other cations. At the same structures, 34 r²SCAN levels differed in VASP by 0.03 eV, and 70 formation energies by 0.05 (root mean squares; 2 and 4% of the gap). From each method's conduction edge, 136 levels lay on average 0.53 eV higher in r²SCAN than in the RPA with G₀W₀'s edge, and 0.38 higher in HSE06 (20 and 14% of G₀W₀'s gap). DD-PBE0's and HISS's differed from the RPA's by 2 and 4% of it (root mean squares), though their gaps are 19 and 23% wider. None of those was a one-electron level, or that of a hydroxyl's own search. The following tests are of the same methods in amorphous In–Ga–Zn oxides, and not in this film. At 34 sites r²SCAN's search was repeated with twice the effort and another seed. Of their 60 forms, 49 kept their energy within 0.05 eV. Seven came out lower, by up to 0.4 eV (about 30% of r²SCAN's gap), and four higher, by up to 0.75. Forms in five compositions were relaxed again in cells eight times as large, in r²SCAN at the lower cutoff and with no new search. Some bare vacancies then gave their electrons to the band, and fell by 0.4 to 1.5 eV (30% of r²SCAN's gap or more), so the small cell can hold forms that a film wouldn't. They were all three neutral ones whose filled level lay within 0.3 eV of the conduction edge, three of 13 from there to 0.7, and seven of nine at +1 within 0.6, but none of 13 deeper forms. With electrons kept at the defect, 39 levels moved by 0.05 eV (root mean square; 4% of that gap), and 81 formation energies by 0.06, but 20 others, in which more than five atoms move over 0.5 Å, by 0.18 (15%). Where the ionised vacancy barely stays at its site, how far it settles depends on the search. ", "lab_check": "Nothing that this method gives for defects in this film has been checked against measurements. Against six measured amorphous oxides with Sn or Mg, HSE06's gaps were on average 31% too narrow, and HISS's and DD-PBE0's 12 and 15% off (root mean squares). What follows is of the same method in oxides of In, Ga and Zn alone. We found no measured thermodynamic level or formation energy of this defect in an amorphous film, so those and their trends with composition are unchecked. In crystalline ZnO, each method makes the vacancy deep, with no stable +1 charge, as is observed. Its filled level's depth there was 32% (1.0 eV) less than its absorption peak's energy in HSE06, which misses our bar of 0.8 eV, and 9 to 11% less in DD-PBE0 and HISS. With no bar set, 53 neutral vacancies' filled levels in amorphous InGaZnO₄ were compared with the mean optical depths of states in two sorts of transistor, which were put down to vacancies only by comparison with DFT. On average HSE06's were 17 and 31% too shallow, DD-PBE0's 36 and 13% too deep, and HISS's within 15%. HSE06's gap of amorphous InGaZnO₄ is 21% under measured ones, and DD-PBE0's and HISS's are 8 to 9% over.", "cell": {"atoms": "In50 Ti10 O95", "side_Å": 12.73, "film's_density_g/cm³": 6.37}, "site": "cell 2, site 64 (In3Ti), an O that was chosen at random, apart from its cell's others, but its defect then led to a lower form of the cell, in which it needn't be a typical one", "that_O_in_the_perfect_film": {"its_metals_(and_how_many_O_each_has)": "Ti at 1.87 Å (6 O), In at 2.33 Å (6 O), In at 2.41 Å (6 O), In at 2.50 Å (6 O)", "Bader_charge_e": -1.27, "electron's_potential_energy_over_the_mean_at_O_eV": -0.01, "atoms_within_3.5_Å_xyz": "O 0.00 0.00 0.00; Ti 1.66 0.86 -0.01; In -2.08 -1.06 -0.06; In -0.87 1.06 1.98; In 0.28 -0.52 -2.43; O 1.29 1.46 1.87; O 2.13 0.43 -1.73; O 2.69 -0.67 0.76; O -1.80 -0.92 -2.10; O -1.94 -0.79 2.06; O 1.22 2.65 -0.61; O 0.92 -2.43 -1.62; In 1.14 -2.81 0.42; O -1.52 2.58 0.71; O -1.08 -2.94 0.25"}, "cell's_gap_eV": {"r²SCAN": 1.78, "HSE06": 2.72, "DD-PBE0": 3.34, "HISS": 3.61, "HSE06, relaxed": 2.77}, "calculated_static_permittivity_in_the_correction": 18.1, "charges": [{"charge": "+2", "starting_structures": "29, of which 4 went to another place or bonding", "has_settled_at_another_O_site": {"its_metals_(and_how_many_O_each_has)": "Ti at 1.83 Å (6 O), In at 2.19 Å (6 O), In at 2.20 Å (6 O)", "Bader_charge_e": -1.22, "electron's_potential_energy_over_the_mean_at_O_eV": 0.14}, "from_the_chosen_site_Å": 2.78, "film's_change": {"furthest_move": "O by 2.15 Å", "move_over_0.5_Å": "1 O", "bonds_broken": "2 In–O and 1 Ti–O", "bonds_made": "5 In–O"}, "atoms_within_3.5_Å_xyz": "Ti -0.35 0.54 1.95; O -1.67 -0.42 1.26; In -1.95 -1.07 -0.76; In -0.35 2.20 -1.02; O -0.79 2.18 1.05; O -1.80 0.85 -1.59; O 2.23 -1.41 -0.08; O 1.53 1.47 1.72; O 1.83 1.65 -1.26; O 0.64 -1.08 2.47; O -0.51 -1.82 -2.14; In 2.88 0.70 0.25; O -1.20 -2.93 0.07; In 1.64 -1.97 -2.07; Ti 2.20 -1.94 1.90", "formation_energy_eV": {"r²SCAN": 3.08, "HSE06": 3.15, "DD-PBE0": 3.73, "HISS": 4.2, "HSE06, relaxed": 3.19}, "of_which_the_images'_correction_in_r²SCAN_eV": 0.3, "a_lower_form_one_hop_away": {"hop": "the vacancy moves", "barrier_in_r²SCAN_eV": 0.27, "formation_energy_eV": {"r²SCAN": 2.68, "HSE06": 2.95, "DD-PBE0": 3.51, "HISS": 4.15, "HSE06, relaxed": 2.99}}, "formation_energy_at_the_chosen_site,_before_it_settles_eV": {"r²SCAN": 3.2, "HSE06": 3.2, "DD-PBE0": 3.78, "HISS": 4.18, "HSE06, relaxed": 3.26}}, {"charge": "+1", "starting_structures": "2, of which 2 gave electrons to the conduction band", "no_form": "r²SCAN found none here, and the hybrids weren't tried."}, {"charge": "0", "starting_structures": "38, of which 27 gave electrons to the conduction band", "trapped_electrons": {"of_the_highest_filled_level": "In with 4 O has 25% (and gains 0.78 e), In with 5 O has 10% (and gains 0.32 e)", "closest_of_those_metals": "In–In at 2.83 Å, against 3.39 in the perfect film"}, "film's_change": {"furthest_move": "O by 2.03 Å", "move_over_0.5_Å": "19 O, 5 In and 2 Ti", "bonds_broken": "15 In–O and 3 Ti–O", "bonds_made": "16 In–O and 2 Ti–O"}, "atoms_within_3.5_Å_xyz": "In -0.26 -0.10 -1.76; O 1.09 1.27 1.52; In -1.06 0.94 1.90; Ti 2.21 1.17 -0.08; In -2.28 -1.16 -0.10; O 1.94 0.44 -1.65; O 0.80 -2.12 -1.54; O -1.35 2.46 0.50; O 2.80 -0.55 0.69; O -2.09 -0.90 2.02; In 1.07 -2.94 0.43; O -1.13 -2.94 0.42; O 1.55 2.89 -0.66; O -2.50 -0.85 -2.19; In 2.00 -0.29 2.80", "trapped_electrons'_Kohn–Sham_level_eV": {"r²SCAN": -0.41, "HSE06": -0.85, "DD-PBE0": -1.45, "HISS": -1.23, "HSE06, relaxed": -1.02}, "formation_energy_eV": {"r²SCAN": 4.88, "HSE06": 4.6, "DD-PBE0": 4.61, "HISS": 5.1, "HSE06, relaxed": 4.56}}], "level_(+2/0)_from_the_conduction_edge_eV": {"r²SCAN": 0.9, "HSE06": 0.72, "DD-PBE0": 0.44, "HISS": 0.45, "HSE06, relaxed": 0.69}, "that_level_with_the_lower_forms_one_hop_away_eV": {"r²SCAN": 1.1, "HSE06": 0.83, "DD-PBE0": 0.55, "HISS": 0.48, "HSE06, relaxed": 0.79}, "stable_charge_at_the_conduction_edge,_before_any_hop": {"r²SCAN": "+2", "HSE06": "+2", "DD-PBE0": "+2", "HISS": "+2", "HSE06, relaxed": "+2"}, "those_methods_agree_on_it": true, "levels_with_every_charge_at_the_chosen_site_eV": {"(+2/0)": {"r²SCAN": 0.84, "HSE06": 0.7, "DD-PBE0": 0.41, "HISS": 0.46, "HSE06, relaxed": 0.65}}, "notes": ["Adding this defect and undoing it lowered the cell by 0.53 eV in r²SCAN, so the search began again from the lower cell, in which the chosen O may have moved, and all values are counted from that.", "At charge 0, r²SCAN's search found a way under 0.2 eV high on which it gives electrons to the conduction band.", "At charge 0, the film doesn't go back once the defect is undone, but in r²SCAN stays 0.53 eV over where it began."], "note_on_the_runs": "A run of rough relaxations has up to four, with the time of all and the steps of the longest.", "run_times": ["rough r²SCAN relaxations of a search, in our DFT code, 64 runs (154 to 155 atoms): 54 to 2,016 s each on 4 vCPUs (AMD EPYC, Intel Xeon).", "relaxations with a learned potential, and not DFT, 4 runs (154 atoms): 3 to 9 s each on one shared H100.", "r²SCAN relaxation and single point, in our DFT code, 6 runs (154 to 155 atoms): 282 to 721 s each on 8 vCPUs (AMD EPYC, Intel Xeon).", "single points in HSE06, DD-PBE0, HISS, with the search for lower states, in our DFT code, 4 runs (154 to 155 atoms): 43 to 45 s each on one H100.", "HSE06 relaxation and single point, in our DFT code, 4 runs (154 to 155 atoms): 24 to 39 s each on one H100.", "the molecule O₂ in each method, in our DFT code (2 atoms): 331 s on 8 vCPUs (AMD EPYC 9755).", "r²SCAN force constants by finite differences, in our DFT code (155 atoms): 359 s on 8 vCPUs (Intel Xeon).", "single points in r²SCAN, HSE06, DD-PBE0, HISS, with the search for lower states, in our DFT code (155 atoms): 133 s on one H100.", "single points in HSE06, with the search for lower states, in our DFT code (155 atoms): 36 s on one H100."]}